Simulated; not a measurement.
{"formula": "EuAuIn2", "space_group": "Cmcm", "property": "surface energy and work function", "of": {"face": "(0 1 0)", "termination": "Eu, with 2 In at 0.65 Å beneath it as cut"}, "method": {"name": "r²SCAN on a slab", "program": "dft", "known_error": "In our r²SCAN tests on four faces of Fe and Ni, work functions were 0.25 to 1.0 eV too low, and Fe's mean surface energy matched measurement; other magnets' are untested."}, "notes": ["The slab was started in the crystal's magnetic order, and no other was tried at the face.", "The surface stress is rough: in our test on one face of a metal, it went from 0.8 to 1.9 N/m with the mesh and the thickness.", "The moments are sizes, for each element's outermost atoms, however deep those lie. Each is within a sphere whose radius is about 0.4 of its atom's shortest bond, so a change in that bond at the face changes the value by that alone.", "The cut breaks 22.7 Eu–In (3.64 Å), 5.7 Eu–Au (3.18 Å) and 5.7 In–In (3.10 Å) bonds per nm², for the two new faces together.", "The slab is bare and stoichiometric. A learned potential (PET-OMat) chose its cut and starting positions, from which r²SCAN relaxed it. A reconstruction may have been missed, and no other thickness was tried.", "The values leave out spin–orbit coupling.", "The remaining notes are on the crystal's structure and ground state.", "r²SCAN puts Eu's filled 4f levels too high, which narrows the gap of a compound of divalent Eu or closes it, and its volume can be 5% too small.", "r²SCAN can choose the wrong magnetic order in a metal."], "caution": "The crystal's structure or ground state is in some doubt; see the notes after the results.", "values": {"surface_energy_J_per_m2": 0.71, "work_function_eV": 3.0, "tensile_surface_stress_averaged_over_directions_N_per_m": 0.0, "outer_atoms_move_out_from_slab_middle_A": {"Eu": -0.14}, "moment_within_spheres_of_topmost_atoms_μB": {"Eu": 6.91}, "their_moment_within_spheres_in_the_crystal_μB": {"Eu": 6.85}}, "structure": {"cell": {"a": 4.683, "b": 11.093, "c": 7.542}, "sites": [["Eu", "4c", 0, 0.077, 0.25], ["Au", "4c", 0, 0.7903, 0.25], ["In", "8f", 0, 0.3647, 0.0516]], "relaxed_in": "r²SCAN", "starting_structure": "a measured one from the Crystallography Open Database", "slab": {"atoms": 16, "thickness_A": 11.1, "surface_cell": {"a": 4.68, "b": 7.54, "gamma": 90.0}}}, "ground_state": {"method": "r²SCAN", "program": "dft", "energy_above_hull_meV_per_atom": 0, "magnetic_order": "ferromagnetic", "kind_of_order_is_decided_in_this_method": false}, "notes_on_the_results": {"notes": ["The remaining notes are on the crystal's structure and ground state.", "The magnetic order is undecided, since the lowest states are too close to rank with confidence.", "Spin–orbit coupling takes the ground state's density of states at the Fermi level from 0.47 to 0.79 per eV per atom. So large a change may come from a sharp peak, and is then unreliable."]}, "run_times": {"this_property": ["The learned potential PET-OMat, first guess at the structure, which DFT may not use (8 atoms): 12 s on 4 vCPUs (AMD EPYC).", "The learned potential PET-OMat, screening and relaxations of candidate slabs, 3 runs (at most 96 atoms): from 33 s (1 face) to 2.3 min (13 faces) on 16 vCPUs (AMD EPYC), summing to 3.5 min.", "r²SCAN relaxation in a fixed cell, 5 runs (spin-polarised, cell with vacuum): from 42 s (16 atoms, 40 k-points, 4 steps) to 4.7 min (32 atoms, 30 k-points, 6 steps) on 16 vCPUs (AMD EPYC), summing to 10 min.", "r²SCAN single point, 7 runs (spin-polarised): from 40 s (8 atoms, 1,296 k-points) to 6.8 min (32 atoms, 63 k-points, cell with vacuum) on 16 vCPUs (AMD EPYC), summing to 15 min.", "r²SCAN single point (8 atoms, 1,152 k-points, spin-polarised): 4 s on one H100 GPU.", "r²SCAN single point (8 atoms, 1,080 k-points, spin-polarised): 5.3 min on 4 vCPUs (Intel Xeon Platinum 8488C).", "Together these used 8.1 vCPU-hours and 4 s of an H100.", "These runs were for 5 cuts of its faces together."]}}